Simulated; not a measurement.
{"material": "A free film of polar orthorhombic (Pca2₁) ZrO2 with (111) faces, 2 layers of cations thick, at its crystal's own lattice, with 4 × (O replaced by 2 F) on each face of the cell", "series": ["A free film of polar orthorhombic (Pca2₁) ZrO2 with (111) faces, 2 layers of cations thick, at its crystal's own lattice, with both faces ended alike. What changes is the ending.", "A free film of polar orthorhombic (Pca2₁) ZrO2 with (111) faces, at its crystal's own lattice, with 4 × (O replaced by 2 F) on each face of the cell. What changes is the thickness.", "A free film of a compound in the phase polar orthorhombic (Pca2₁) with (111) faces, 2 layers of cations thick, at its crystal's own lattice, with 4 × (O replaced by 2 F) on each face of the cell. What changes is the compound.", "A free film of ZrO2 with faces that come from the fluorite cube's {111}, 2 layers of cations thick, at its crystal's own lattice, with 4 × (O replaced by 2 F) on each face of the cell. What changes is the phase and its face."], "method": "Plane-wave PAW DFT in VASP 6.6.1, with static nuclei and a 600 eV cutoff, on a neutral periodic film of Zr8F16O8 with 14 Å of vacuum and a dipole correction. It was cut from the crystal's r²SCAN+rVV10 structure (indexed on a cell of 5.273, 5.062 and 5.085 Å at 90.0°, 90.0° and 90.0°), with a face of 7.175 × 7.310 Å at 60.8°. Energies are on a 1×2 k-mesh that is shifted off Γ. Levels are on a 2×2 one with Γ, which can miss a band's edge, and so are HSE06's energies, as differences from r²SCAN+rVV10's. One-shot HSE06 is HSE06's energy and levels on r²SCAN+rVV10's orbitals, without self-consistency. There is no vibrational energy, substrate or electrode. The learned potential PET-MAD, with an electrostatic term of ours, relaxed 2035 arrangements of a face on 1 cut of the crystal, with the inside held, and then 86 whole films. It also relaxed 12 starts made from the forms that like films take at another thickness or strain, in a smaller cell or in a like compound. This film comes from such a start. With steps from PET-MAD, r²SCAN+rVV10 relaxed 8 structures, and this is the lowest. The others ended +0.05, +0.05, +0.05, +0.19, +0.92, +1.00 and +1.00 eV from it. No larger cell was searched, and no other phase unless this film or a like one fell into it. Every atom was free, with no symmetry. The other functionals' values are single points on that structure and on its crystal's. By our own marks, a film keeps its phase if at most a twentieth of its middle layers' bonds break, as few are new, and as vectors they lie within 0.35 Å of the crystal's on average. A bond that moves by over 1.2 Å counts as broken.", "known_errors": ["We have no measured energy for this sort of ending.", "The crystals' ionisation energies in HSE06, one-shot or self-consistent, against 9 from photoemission on oxides and GaN: 7% off on average (our mark is 10%), and 3 are too large in size; the changes between them are 71% off (mark 50%), and 24 of 27 go the right way. This missed our marks.", "A search with twice the effort, from another seed, found a lower form, by over 0.02 J/m², in 3 of 34 films with an ending or moved ions that keep their phase. The largest gain was 0.09 J/m², or 8% of their mean surface energy.", "The records give the forms so found, but a film with no such start may have missed as much.", "In PBEsol, Quantum ESPRESSO's energies for each area differ from VASP's by 1.1% on average, in 82 of our bare films.", "On average over the 319 of our bare ZrO2 films that had both, one-shot HSE06 differs from self-consistent HSE06 by 0.2% in the energy for each area, +0.05 eV (+0.6%) in the ionisation energy and +0.12 eV (+2.4%) in the gap."], "doubts": ["Some of these results are doubtful; see the notes after them."], "thickness_at_the_crystal's_density_nm": 0.59, "r²SCAN+rVV10_phase": "Of the 31 bonds that its middle has as cut, it has broken 2, and it has made 0 new. As vectors they lie 0.40 Å from the crystal's. The coordination there is 6.2. So it narrowly fails our marks, and is counted as having left its phase, though it may only be a distorted form of that.", "energies": {"about": "The film's energy over that of its crystal and the gases, for the area of its two faces, so it's their mean. The cell takes up 16 HF and gives off 8 H2O, as free molecules at 0 K.", "excess_energy_J_per_m2": {"r²SCAN+rVV10": -1.123, "r²SCAN": -1.244, "PBEsol": -1.005, "LDA": -1.177, "one-shot HSE06": -1.051, "HSE06": -1.058}, "the_compound's_usual_phase": "monoclinic (P2₁/c)", "the_film's_energy_over_that_phase's_crystal_and_the_gases_meV_per_cation": {"r²SCAN+rVV10": -767.2, "r²SCAN": -838.2, "PBEsol": -665.6, "LDA": -800.2, "one-shot HSE06": -687.7, "HSE06": -692.9}, "its_own_crystal's_part_of_that_meV_per_cation": {"r²SCAN+rVV10": 34.8, "r²SCAN": 50.0, "PBEsol": 52.3, "LDA": 40.1, "one-shot HSE06": 62.4, "HSE06": 62.7}, "coverage": "8.74 × (O replaced by 2 F) per nm²", "energy_of_the_change_from_the_bare_film_eV": {"for": "each (O replaced by 2 F)", "r²SCAN+rVV10": -1.839, "r²SCAN": -1.766, "PBEsol": -1.554, "LDA": -1.846, "one-shot HSE06": -1.558, "HSE06": -1.563, "methods_agree_on_the_sign": "yes"}}, "r²SCAN+rVV10_stress": {"about": "The film's stress beyond its crystal's, as the mean of its two faces. It's positive where a face would shrink, and x is along the cell's first axis.", "excess_stress_N_per_m": {"xx": 0.28, "yy": -1.61, "xy": 0.08}}, "r²SCAN+rVV10_polarisation": {"the_crystal's_bound_charge_by_formal_charges": "0.91 e on each face of the cell (32 μC/cm²), positive on the bottom"}, "levels_eV": {"the_top's_vacuum_over_the_bottom's": {"r²SCAN+rVV10": 0.12, "r²SCAN": 0.12, "PBEsol": 0.11, "LDA": 0.11, "HSE06": 0.13}, "about_the_edges": "Against the vacuum beside each face. The film's own edges are its last filled and first empty levels, wherever in the film they lie.", "the_film's_own_edges": {"r²SCAN+rVV10": {"top": {"ionisation_energy": 10.18, "electron_affinity": 5.19}, "bottom": {"ionisation_energy": 10.06, "electron_affinity": 5.07}, "gap": 5.0}, "one-shot HSE06": {"top": {"ionisation_energy": 11.02, "electron_affinity": 4.67}, "bottom": {"ionisation_energy": 10.9, "electron_affinity": 4.55}, "gap": 6.35}, "HSE06": {"top": {"ionisation_energy": 11.14, "electron_affinity": 4.92}, "bottom": {"ionisation_energy": 11.01, "electron_affinity": 4.79}, "gap": 6.22}}}, "r²SCAN+rVV10_structure": {"about": "Coordinations are Hoppe's effective ones, with their weighted bond lengths. An anion's charge is Bader's, with its hydrogens'. A face's anions are those down to 1.2 Å under its outer layer of cations.", "space_group_within_0.05_A": "P1", "its_cut_leaves_two_like_faces": false, "the_crystal": {"coordination": 6.8, "bond_A": 2.148, "bader_charge_e": 2.68, "anions": ["4 O on 3 cations at 2.12 Å, -1.33 e", "4 O on 4 cations at 2.19 Å, -1.35 e"]}, "layers_of_cations_from_the_top": {"coordination": [6.2, 6.3], "bond_A": [2.087, 2.098], "bader_charge_e": [2.75, 2.76]}, "spacings_between_them_A": [3.291], "their_changes_from_the_crystal's_percent": [10.9], "each_face's_anions_and_any_foreign_ones_inside": {"top": ["3 F on 1 cation at 1.89 Å, -0.65 e", "3 F on 2 cations at 2.15 Å, -0.76 e", "1 F on 3 cations at 2.23 Å, -0.79 e", "2 O on 3 cations at 2.06 Å, -1.26 e", "2 O on 4 cations at 2.20 Å, -1.34 e"], "bottom": ["3 F on 1 cation at 1.89 Å, -0.65 e", "2 F on 2 cations at 2.13 Å, -0.73 e", "2 F on 3 cations at 2.20 Å, -0.77 e", "2 O on 3 cations at 2.12 Å, -1.28 e", "2 O on 4 cations at 2.25 Å, -1.34 e"], "inside": ["1 F on 2 cations at 2.21 Å, -0.81 e", "1 F on 3 cations at 2.33 Å, -0.81 e"]}, "cell_A": [[7.175, 0.0, 0.0], [3.572, 6.378, 0.0], [0.0, 0.0, 21.8]], "fractional_positions": {"F": "0.9721 0.0613 0.6797; 0.4150 0.5433 0.6596; 0.8425 0.6646 0.6420; 0.2247 0.3136 0.6183; 0.6650 0.0683 0.6130; 0.1017 0.7235 0.5744; 0.4239 0.3665 0.5307; 0.8101 0.0307 0.5106; 0.3265 0.7341 0.4832; 0.3328 0.4186 0.4143; 0.7787 0.8837 0.3876; 0.4206 0.7327 0.3765; 0.8790 0.5088 0.3683; 0.2705 0.1565 0.3526; 0.6555 0.2630 0.3409; 0.1228 0.6886 0.3203", "O": "0.3003 0.9161 0.5986; 0.7769 0.3798 0.5890; 0.6419 0.7424 0.5358; 0.1136 0.2199 0.5224; 0.9825 0.5983 0.4674; 0.4626 0.0511 0.4595; 0.7226 0.4181 0.4581; 0.0053 0.0515 0.4142", "Zr": "0.9650 0.0677 0.5942; 0.4619 0.5998 0.5790; 0.9591 0.5248 0.5652; 0.4366 0.0673 0.5563; 0.6478 0.7150 0.4372; 0.1011 0.2694 0.4250; 0.6599 0.1993 0.4248; 0.1248 0.7425 0.4038"}}, "notes_on_the_results": {"doubts": ["This film narrowly fails our marks, and is counted as having left its phase, though it may only be a distorted form of that. So its energy for each area may not be that phase's surface energy. "]}, "run_times": ["a crystal's r²SCAN+rVV10 relaxation in VASP, with steps from PET-MAD, 10 runs (12 to 24 atoms): 274 to 1,537 s each on 16 vCPUs (AMD EPYC, Intel Xeon).", "a search of the faces with the learned potential PET-MAD, 5 runs (24 to 32 atoms): 145 to 606 s each on 16 vCPUs (AMD EPYC, Intel Xeon).", "a film's r²SCAN+rVV10 relaxation in VASP, with steps from PET-MAD, 2 runs (24 atoms): 394 to 417 s each on 8 vCPUs (AMD EPYC).", "a film's r²SCAN+rVV10 relaxation in VASP, with steps from PET-MAD, 9 runs (32 atoms): 352 to 2,166 s each on 16 vCPUs (AMD EPYC, Intel Xeon).", "relaxations with the learned potential PET-MAD, 5 runs (24 to 32 atoms): 16 to 51 s each on 8 vCPUs (AMD EPYC, Intel Xeon).", "a film's single points in VASP, in r²SCAN+rVV10, r²SCAN, PBEsol and the LDA, with Bader's charges by critic2 (32 atoms): 380 s on 16 vCPUs (AMD EPYC).", "a film's one-shot HSE06 single point in VASP, after one in r²SCAN+rVV10, 2 runs (24 to 32 atoms): 232 to 357 s each on 16 vCPUs (AMD EPYC, Intel Xeon).", "a film's HSE06 single point in VASP, after one in r²SCAN+rVV10 (32 atoms): 2,069 s on 32 vCPUs (AMD EPYC).", "a crystal's single points in VASP, in r²SCAN+rVV10, r²SCAN, PBEsol and the LDA, with Bader's charges by critic2 (12 atoms): 209 s on 8 vCPUs (Intel Xeon).", "a crystal's one-shot HSE06 single point in VASP, after one in r²SCAN+rVV10, 3 runs (12 atoms): 171 to 297 s each on 8 vCPUs (AMD EPYC).", "a crystal's HSE06 single point in VASP, after one in r²SCAN+rVV10, 3 runs (12 atoms): 880 to 1,197 s each on 32 vCPUs (AMD EPYC, Intel Xeon).", "a crystal's single points in VASP, in r²SCAN+rVV10, r²SCAN, PBEsol and the LDA, with Bader's charges by critic2, 2 runs (12 atoms): 179 to 240 s each on 16 vCPUs (AMD EPYC).", "a film's single points in VASP, in r²SCAN+rVV10, r²SCAN, PBEsol and the LDA, with Bader's charges by critic2 (24 atoms): 487 s on 8 vCPUs (AMD EPYC).", "a film's HSE06 single point in VASP, after one in r²SCAN+rVV10 (24 atoms): 1,560 s on 16 vCPUs (AMD EPYC).", "a crystal's r²SCAN+rVV10 relaxation in VASP, with steps from PET-MAD, 2 runs (12 atoms): 330 to 446 s each on 8 vCPUs (Intel Xeon).", "a molecule's r²SCAN+rVV10 relaxation in VASP, and its single points in the other functionals, 2 runs (2 to 3 atoms): 457 to 496 s each on 16 vCPUs (AMD EPYC)."]}